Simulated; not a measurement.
{"formula": "Cu2HgSiTe3S", "space_group": "Cm", "property": "Raman spectrum", "method": {"name": "harmonic modes at Γ, from force constants by displacements in r²SCAN+rVV10, and Born charges and Raman tensors by perturbation theory in r²SCAN, with Placzek's formula for a powder's areas at 532 nm and 300 K, off resonance", "program": "The DFT code, with our own scripts for the modes, their symmetries and their areas", "known_error": "In our tests on 40 insulators, half of 110 measured Raman lines were met within 1.4%, and nine in ten within 7%."}, "notes": ["Strongest means of largest area. Widths aren't calculated, and a narrow line may stand taller.", "Only a few kinds of bond are examined in naming a mode's motion, so it may also stretch others.", "Copper's filled 3d levels lie too high in r²SCAN, which often makes the gap far too narrow, so the electrons' response may be several times too large.", "Stability away from Γ wasn't calculated.", "The values leave out spin–orbit coupling.", "The remaining notes are on the crystal's structure and ground state.", "r²SCAN+rVV10 puts Cu's and Ag's filled d levels too high, so such a compound's gap is typically 0.6 to 1.1 eV too narrow, and can close."], "caution": "Some of these results are doubtful; see the notes after them.", "structure": {"cell": {"a": 8.411, "b": 8.466, "c": 7.002, "beta": 125.91}, "sites": [["Cu", "4b", 0, 0.2233, 0], ["Hg", "2a", 0.5018, 0, 0.4775], ["Si", "2a", 0.0093, 0, 0.455], ["Te", "2a", 0.6353, 0, 0.1895], ["Te", "4b", 0.1296, 0.2261, 0.7465], ["S", "2a", 0.0992, 0, 0.2227]], "relaxed_in": "r²SCAN+rVV10", "starting_structure": "a calculated one from the Open Quantum Materials Database"}, "values": {"lines_allowed_by_symmetry": 21, "strongest_line_cm-1": null, "strongest_line_percent_of_area": null, "strongest_line_efficiency_1e-9_per_cm_per_sr": null, "total_efficiency_1e-9_per_cm_per_sr": null, "lines": [{"frequency_cm-1": 29, "symmetry": "A′", "area_percent_of_strongest": null, "kinetic_energy_and_motion": "Hg 59%, Te 26%"}, {"frequency_cm-1": 40, "symmetry": "A″", "area_percent_of_strongest": null, "kinetic_energy_and_motion": "Hg 37%, Te 34%, Cu 25%"}, {"frequency_cm-1": 53, "symmetry": "A′", "area_percent_of_strongest": null, "kinetic_energy_and_motion": "Hg 55%, Te 29%"}, {"frequency_cm-1": 67, "symmetry": "A″", "area_percent_of_strongest": null, "kinetic_energy_and_motion": "Cu 67%, Te 29%"}, {"frequency_cm-1": 89, "symmetry": "A″", "area_percent_of_strongest": null, "kinetic_energy_and_motion": "Te 56%, Cu 36%"}, {"frequency_cm-1": 91, "symmetry": "A′", "area_percent_of_strongest": null, "kinetic_energy_and_motion": "Te 43%, Cu 36%"}, {"frequency_cm-1": 118, "symmetry": "A′", "area_percent_of_strongest": null, "kinetic_energy_and_motion": "Te 44%, Cu 36%"}, {"frequency_cm-1": 128, "symmetry": "A″", "area_percent_of_strongest": null, "kinetic_energy_and_motion": "Te 40%, Hg 31%, Cu 28%"}, {"frequency_cm-1": 129, "symmetry": "A′", "area_percent_of_strongest": null, "kinetic_energy_and_motion": "Cu 61%, Te 36%"}, {"frequency_cm-1": 148, "symmetry": "A′", "area_percent_of_strongest": null, "kinetic_energy_and_motion": "Te 80%"}, {"frequency_cm-1": 149, "symmetry": "A″", "area_percent_of_strongest": null, "kinetic_energy_and_motion": "Te 65%, Cu 29%"}, {"frequency_cm-1": 157, "symmetry": "A′", "area_percent_of_strongest": null, "kinetic_energy_and_motion": "Te 58%, Cu 35%"}, {"frequency_cm-1": 157, "symmetry": "A″", "area_percent_of_strongest": null, "kinetic_energy_and_motion": "Te 69%, Cu 27%"}, {"frequency_cm-1": 161, "symmetry": "A″", "area_percent_of_strongest": null, "kinetic_energy_and_motion": "Cu 54%, Te 44%"}, {"frequency_cm-1": 171, "symmetry": "A′", "area_percent_of_strongest": null, "kinetic_energy_and_motion": "Cu 53%, Te 46%"}, {"frequency_cm-1": 208, "symmetry": "A′", "area_percent_of_strongest": null, "kinetic_energy_and_motion": "S 58%, Te 22%, Si 18%"}, {"frequency_cm-1": 242, "symmetry": "A′", "area_percent_of_strongest": null, "kinetic_energy_and_motion": "S 71%; stretches Cu–S"}, {"frequency_cm-1": 277, "symmetry": "A″", "area_percent_of_strongest": null, "kinetic_energy_and_motion": "S 80%, Cu 15%; stretches Cu–S"}, {"frequency_cm-1": 330, "symmetry": "A″", "area_percent_of_strongest": null, "kinetic_energy_and_motion": "Si 86%"}, {"frequency_cm-1": 347, "symmetry": "A′", "area_percent_of_strongest": null, "kinetic_energy_and_motion": "Si 87%"}, {"frequency_cm-1": 453, "symmetry": "A′", "area_percent_of_strongest": null, "kinetic_energy_and_motion": "Si 60%, S 39%; stretches Si–S"}], "optical_modes_by_where_symmetry_allows_them": {"Raman and infrared": "12A′ + 9A″"}, "mean_electronic_permittivity": 12.22}, "ground_state": {"method": "r²SCAN+rVV10", "program": "dft", "energy_above_hull_meV_per_atom": 45, "magnetic_order": "none"}, "notes_on_the_results": {"notes": ["In r²SCAN+rVV10 the crystal has almost no gap, so any laser would be in resonance.", "In r²SCAN+rVV10 the least direct gap is only 0.36 eV, under our limit of 0.7 eV, below which a response of third order depends strongly on the gap, and may not be converged. So the lines' areas are unsettled, and nothing that rests on them counts as a value.", "Its lines under 50 cm⁻¹ aren't counted among the strongest, in the shares or in the efficiencies. They lie close to the laser's own line, and their areas go nearly as the inverse square of an unsure frequency. As calculated, and in percent of the strongest line above 50 cm⁻¹, those areas are 201 at 29 and 23 at 40 cm⁻¹.", "By the unsettled areas, the line of largest area above 50 cm⁻¹, at 148 cm⁻¹ and of symmetry A′, has an efficiency of 23328 × 10⁻⁹ per cm and steradian, and 24% of the area of all the transverse lines above 50 cm⁻¹. Together, they have 98392 × 10⁻⁹ per cm and steradian.", "The line at 208 cm⁻¹ is 79% as strong as the strongest, so the calculation's error could make them change places.", "A spectrum might not resolve the strongest and the line at 149.0 cm⁻¹. As one line, they would have an efficiency of 30358 × 10⁻⁹ per cm and steradian, but only vibrations that symmetry makes equal count as one line here.", "In the vibration at 148 cm⁻¹, with the largest move of an atom taken as 0.1 Å, the first-order changes of length include +0.03 Å for Cu–S (2.27 Å long), −0.02 to 0.00 Å for Si–Te (2.54 to 2.55 Å long), −0.06 to −0.01 Å for Cu–Te (2.56 to 2.60 Å long, and changing most at 2.56) and −0.04 to +0.12 Å for Hg–Te (2.78 to 2.83 Å long, and changing most at 2.78).", "For the three strongest lines above 50 cm⁻¹ by the unsettled areas, the sites with at least 15% of the kinetic energy are: Te2 (79%) in the A′ line at 148 cm⁻¹; S (58%), Si (18%) and Te1 (16%) in the A′ line at 208 cm⁻¹; Hg (55%) and Te2 (22%) in the A′ line at 53 cm⁻¹. An element's sites are numbered in the structure's order.", "With a least direct gap of only 0.36 eV in r²SCAN+rVV10, the Raman strengths are rough, and in our test a gap of 1.2 eV gave ZnO the wrong strongest line. They grow fast as a gap narrows, so any error in the gap shows in them, and a laser of 2.33 eV that is near the real gap, or above it, gives other strengths, by resonance.", "Polar modes are given at their transverse frequencies, with only the Raman area that is scattered within about 15 cm⁻¹ of those. Their longitudinal and oblique waves scatter at other frequencies, up to 467 cm⁻¹, and are left out of the lines, the total and the shares."]}, "run_times": {"this_property": ["r²SCAN+rVV10 finite-difference Γ-point phonons with their ground state (8 atoms, 200 k-points): 4.8 min on 16 vCPUs (AMD EPYC).", "r²SCAN DFPT permittivity and Born charges with their ground state (8 atoms, 200 k-points, further k-points of its own for the field's response): 2.5 min on 16 vCPUs (AMD EPYC).", "r²SCAN DFPT Raman tensors and χ⁽²⁾ with their ground state (8 atoms, 4×4×4 k-mesh, 294-point k-mesh for the density and further k-points of its own for the field's response): 23 min on 16 vCPUs (AMD EPYC).", "Together these used 8.1 vCPU-hours."]}}